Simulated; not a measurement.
{"formula": "Na6BeS4", "space_group": "P6_3mc", "property": "lattice thermal conductivity", "of": {"temperature_K": 600}, "method": {"name": "the phonons' Boltzmann equation with three-phonon, four-phonon and isotope scattering, and wave-like tunnelling between branches, on forces from r²SCAN", "program": "The DFT code, phono3py 4.13 and FourPhonon 1.3, with our own scripts for the force constants", "known_error": "In our tests near 300 K, some in PBEsol, crystals that were too anharmonic for this method or had imaginary modes came out at 0.3 to 4 times the measured value."}, "notes": ["The crystal is taken as perfectly ordered, and any mixing of its elements on one kind of site, as in a solid solution, would usually lower the conductivity, and greatly if their masses differ widely.", "An element's sites are numbered in the order in which the structure lists them.", "Wavevectors q are in the reciprocal axes of the conventional cell.", "The remaining notes are on the crystal's structure and ground state.", "The gap in r²SCAN is typically 20 to 30% too narrow, by our tests."], "caution": "Some of these results are doubtful; see the notes after them.", "structure": {"cell": {"a": 8.688, "c": 6.775}, "sites": [["Na", "6c", 0.147, 0.853, 0], ["Na", "6c", 0.4718, 0.5282, 0.3176], ["Be", "2b", "1/3", "2/3", 0.7082], ["S", "2b", "1/3", "2/3", 0.0288], ["S", "6c", 0.1956, 0.8044, 0.6052]], "relaxed_in": "r²SCAN", "starting_structure": "a guess, made by putting other elements into another crystal's structure, and relaxing or resizing it with learned potentials"}, "values": {"conductivity_W_per_m_K": null}, "ground_state": {"method": "r²SCAN", "program": "dft", "energy_above_hull_meV_per_atom": 5, "magnetic_order": "none"}, "notes_on_the_results": {"notes": ["The conductivity isn't settled, since in displacements as large as thermal motion's at 600 K the cubic forces are 34.8% of the harmonic ones, and we trust force constants of the lattice at rest only up to 30%. Its phonons' widths are on average 6.5% of their frequencies. The fitted force constants give no imaginary phonon.", "The solution itself came to 1.20 W/(m K), as a mean over directions. That and the figures below may be far off, and count as no values. In our tests, crystals that were too anharmonic mostly came out at 0.4 to 0.9 times their measured conductivities, but CuI at 4 times. The force constants were fitted to the forces in 64 randomly displaced supercells, with Born charges found by perturbation theory with r²SCAN.", "By direction, the solution came to 1.20 W/(m K) in the plane of a and b, and 1.19 along c.", "The heat capacity is 2.01 MJ/(m³ K). In displacements as large as classical thermal motion's, the cubic forces are 35% of the harmonic ones. The strongest bonds set that figure, which says little of a loosely held atom. Over all the modes, most of which carry little heat, the phonons' widths are on average 6.5% of their frequencies, and would be 4.1% without four-phonon scattering. Four-phonon collisions make 14% of the scattering of those that carry the heat.", "Half of the heat is carried by phonons below 51 cm⁻¹, and nine tenths below 154, in a spectrum that reaches 492 and whose widest gap runs from 317 to 431. Half is carried by free paths of over 8.9 nm, in modes that hold 0.64% of the heat capacity. Half is carried by phonons that are faster than 3.0 km/s, and half by those that live longer than 2.6 ps. These medians follow whichever modes still carry the heat, so more scattering can raise them.", "By frequency, in steps of 25 cm⁻¹ from zero, the shares of the heat are 11, 33, 28, 10, 5, 2, 3, 2 and 3%, with 2% above 225. By branch, counted from the lowest at each wavevector, the first 6 carry 23, 27, 26, 3, 2 and 2%, and the other 60 together 17%.", "These are the 8 modes with the largest shares of the heat on this mesh of 343 wavevectors, each with its number of equivalent wavevectors, its frequency, speed and lifetime, and their joint share: branch 3 at q = (1/7, 0, 0), ×6, 36 cm⁻¹, 5.6 km/s, 6.1 ps, 7.0%; branch 3 at q = (1/7, 0, 1/7), ×12, 51 cm⁻¹, 5.1 km/s, 3.5 ps, 6.4%; branch 2 at q = (1/7, 0, 1/7), ×12, 30 cm⁻¹, 3.1 km/s, 8.1 ps, 5.5%; branch 2 at q = (1/7, 0, 0), ×6, 20 cm⁻¹, 3.1 km/s, 14 ps, 5.0%; branch 1 at q = (1/7, 0, 1/7), ×12, 30 cm⁻¹, 3.0 km/s, 6.1 ps, 4.1%; branch 3 at q = (0, 0, 1/7), ×2, 38 cm⁻¹, 5.2 km/s, 7.0 ps, 3.1%; branch 1 at q = (1/7, 0, 0), ×6, 20 cm⁻¹, 3.0 km/s, 8.6 ps, 3.0%; branch 3 at q = (1/7, 1/7, 1/7), ×12, 69 cm⁻¹, 4.5 km/s, 2.0 ps, 2.3%. The modes nearest Γ also stand for the longer waves that the mesh misses, so their shares, and those of the lowest frequencies, depend on the mesh.", "It would be 13% higher without four-phonon scattering, the same with one isotope of each element, and the same by relaxation times, which treat every collision as resisting the flow. Tunnelling between modes gives 38% of it, or 0.46 W/(m K), which is left out of the shares of the heat above. Our own correction for the longest sound waves, which phono3py's mesh samples poorly, gives 10% of the conductivity. In grains of 100 nm, whose walls scatter every phonon, it is 1.10 W/(m K), or 92% as much. That includes 0.46 W/(m K) of tunnelling, which was calculated again with the walls' scattering added to the modes' widths. Of the heat in those grains, tunnelling aside, half is carried below 55 cm⁻¹ and nine tenths below 162, and the lowest three branches carry 73%. With tunnelling, the conductivity within such a grain is 1.11 W/(m K) along a, 1.11 along b and 1.08 along c. Tunnelling isn't calculated again for the mean values without four-phonon scattering and with one isotope of each element, but is held at 0.46 W/(m K).", "By the fitted force constants, the lowest optical mode at Γ is 98 cm⁻¹, moving the atoms mostly perpendicular to c, with 64% of its kinetic energy on Na (36% on Na1 and 29% on Na2) and 35% on S (28% on S1); and the lowest mode of the waves that double the cell, at M, is 57 cm⁻¹, moving the atoms mostly perpendicular to c, with 48% of its kinetic energy on Na (26% on Na2 and 22% on Na1) and 48% on S (35% on S2 and 13% on S1). A mode can be low because its atoms are heavy, so these shares needn't show which atom is held most loosely.", "At 600 K its phonons are strongly damped. Heat then also shifts their frequencies, which is left out, and can change the value by a third or more.", "A separate calculation of its harmonic spectrum, by frozen waves, found no imaginary mode at its own wavevectors."]}, "run_times": {"this_property": ["Drawing of randomly displaced supercells: 2 s on 4 vCPUs (AMD EPYC).", "r²SCAN single point, 68 runs: from 4 s (66 atoms, 4 k-points) to 46 s (88 atoms, 6 k-points) on 16 vCPUs, summing to 11 min.", "r²SCAN DFPT permittivity and Born charges with their ground state (22 atoms, 36 k-points, further k-points of its own for the field's response): 31 s on 16 vCPUs (Intel Xeon).", "phono3py and FourPhonon, phonon Boltzmann transport with three-phonon scattering and randomly sampled four-phonon processes, after a fit of force constants to given forces (22 atoms, 343 three-phonon q-points): 3.8 min on 16 vCPUs (AMD EPYC).", "Together these used 4.2 vCPU-hours."]}}